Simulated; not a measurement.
{"formula": "NiMnP2O7", "space_group": "C2", "property": "surface energy and band edges", "of": {"face": "(0 1 0)", "terminations": ["Ni, with 2 O at 0.26 Å beneath it as cut", "Mn, with 2 O at 0.39 Å beneath it as cut"]}, "method": {"name": "r²SCAN+U (U = 2.4 eV on Ni and 1.7 eV on Mn) on a slab", "program": "dft"}, "notes": ["The cut breaks 7.0 Mn–O (2.12 Å) and 7.0 Ni–O (2.06 Å) bonds per nm², for the two new faces together.", "The slab's two sides differ, so its energy and stress are their means, and any pair of numbers is in the order of the terminations.", "With a U, the d or f electrons at a face may have several states, and no other was sought.", "The slab is bare and stoichiometric. A learned potential (PET-OMat) chose its cut.", "The remaining notes are on the crystal's structure and ground state.", "In our tests on oxides, the gap in r²SCAN with a U missed measured ones by 0.5 eV on average, and was about as often too wide as too narrow.", "r²SCAN+U can choose the wrong magnetic order, or give one to a crystal that really has none."], "caution": "Some of these results are doubtful; see the notes after them.", "values": {"mean_surface_energy_J_per_m2": null, "ionisation_energy_eV": null, "electron_affinity_eV": null}, "structure": {"cell": {"a": 6.536, "b": 8.378, "c": 4.507, "beta": 102.61}, "sites": [["Ni", "2a", 0, 0, 0], ["Mn", "2a", 0, 0.3781, 0], ["P", "4c", 0.2157, 0.6757, 0.4094], ["O", "2b", 0, 0.6331, 0.5], ["O", "4c", 0.1265, 0.1837, 0.2872], ["O", "4c", 0.2023, 0.8316, 0.2365], ["O", "4c", 0.2461, 0.5313, 0.2155]], "relaxed_in": "r²SCAN+U (U = 2.4 eV on Ni and 1.7 eV on Mn)", "starting_structure": "a calculated one from the Materials Project", "slab": {"atoms": 66, "thickness_A": 25.1, "surface_cell": {"a": 4.51, "b": 6.54, "gamma": 102.6}}}, "ground_state": {"method": "r²SCAN+U", "program": "dft", "energy_above_hull_meV_per_atom": 0, "magnetic_order": "antiferromagnetic"}, "notes_on_the_results": {"notes": ["As cut, the slab has an electric field inside, from a polar cut or from charge that passes between its sides, and it wasn't relaxed. Another termination of this face needn't have one. Such a field tilts a slab's levels, and makes its energy depend on its thickness. So its figures are unreliable, and none is given as a value."], "on_the_method": {"known_error": "None applies, since it gives no value."}}, "run_times": {"this_property": ["The learned potential PET-OMat, first guess at the structure, which DFT may not use (22 atoms): 13 s on 4 vCPUs (Intel Xeon).", "The learned potential PET-OMat, screening and relaxations of candidate slabs, 7 runs: from 8 s (at most 96 atoms) to 12 min (at most 96 atoms, 9 faces) on 16 vCPUs, summing to 34 min.", "r²SCAN+U single point, 17 runs (spin-polarised): from 10 s (22 atoms, 64 k-points) to 76 min (198 atoms, 6 k-points, cell with vacuum) on 16 vCPUs (Intel Xeon), summing to 2.8 h.", "r²SCAN+U single point, 4 runs (22 atoms, spin-polarised): from 19 s (60 k-points) to 63 s (72 k-points) on 4 vCPUs, summing to 2.9 min.", "r²SCAN+U single point (198 atoms, 30 k-points, spin-polarised, cell with vacuum): 67 min on 32 vCPUs (Intel Xeon).", "r²SCAN+U relaxation in a fixed cell, 6 runs (4 k-points, spin-polarised, cell with vacuum): from 2.0 min (88 atoms, 7 steps) to 20 min (198 atoms, 8 steps) on 16 vCPUs (Intel Xeon), summing to 42 min.", "r²SCAN+U single point with band energies, 3 runs (spin-polarised, cell with vacuum): from 13 min (132 atoms, 9 k-points, bands at 17 k-points) to 35 min (198 atoms, 6 k-points, bands at 14 k-points) on 16 vCPUs (Intel Xeon), summing to 61 min.", "r²SCAN+U single point with band energies, 2 runs (22 atoms, bands at 1 k-point, spin-polarised): 23 s (24 k-points) and 45 s (45 k-points) on 4 vCPUs (Intel Xeon).", "HSE06 single point with band energies (22 atoms, 24 k-points, bands at 4 k-points, spin-polarised): 81 s on 16 vCPUs (Intel Xeon).", "HSE06 single point (88 atoms, 4 k-points, spin-polarised, cell with vacuum): 9.9 min on 16 vCPUs (Intel Xeon).", "Together these used 120 vCPU-hours.", "These runs were for 6 cuts of its faces together."]}}